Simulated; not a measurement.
{"formula": "CaCd3Br8", "space_group": "R-3m", "property": "refractive index and optical absorption", "method": {"name": "r²SCAN+rVV10 by independent particles, moved to HSE06's gap, without excitons, local fields, phonons or spin–orbit coupling", "program": "dft", "known_error": "In our tests on 54 crystals with direct gaps over 1.2 eV, it missed the refractive index measured below the gap by 3% on average, while Abbe numbers were about a quarter too high, and absorption near the edge was often only half the measured."}, "notes": ["Local fields would lower the index and the absorption most for light polarised perpendicular to its layers. In our tests on four layered semiconductors, that index less the one within the layers was 0.2 to 0.6 too high, so a large birefringence may be half the real one, and a small one many times too small or of the wrong sign.", "The onsets rest on HSE06's gap, which is too narrow in such halides, and leave out excitons, which lower a real edge and so take back part of that error. In our tests on five, that gap lay from 1.5 eV under the measured edge of absorption to 0.3 above it.", "The remaining notes are on the crystal's structure and ground state.", "The gap of a halide in r²SCAN+rVV10 is typically 25 to 35% too narrow, by our tests."], "caution": "Some of these results are doubtful; see the notes after them.", "structure": {"cell": {"a": 8.065, "c": 18.927}, "sites": [["Ca", "3a", 0, 0, 0], ["Cd", "9e", 0.5, 0, 0], ["Br", "6c", 0, 0, 0.2512], ["Br", "18h", 0.1617, 0.8383, 0.5832]], "relaxed_in": "r²SCAN+rVV10", "starting_structure": "a calculated one from the Alexandria database"}, "values": {"refractive_index_at_long_wavelengths": 1.94, "electronic_permittivity": 3.75, "refractive_index_at_589_nm": 1.99, "refractive_index_at_589_nm_by_polarisation": {"across c": 2.0, "along c": 1.97}, "birefringence_at_long_wavelengths": 0.029, "birefringence_at_589_nm": 0.031, "abbe_number": 27, "onset_of_direct_absorption_at_1_per_μm_eV": 4.25, "onset_above_band_gap_eV": 0.16, "onset_of_direct_absorption_at_10_per_μm_eV": 5.08, "direct_absorption_at_589_nm_per_μm": 0, "efficiency_of_an_ideal_solar_cell_0.5_μm_thick_by_direct_absorption_percent": 0.0}, "ground_state": {"method": "r²SCAN+rVV10", "program": "dft", "energy_above_hull_meV_per_atom": 9, "magnetic_order": "none"}, "notes_on_the_results": {"notes": ["Every transition is moved up by 0.64 eV, which makes the least direct gap 4.10 eV, as in HSE06. That is also its band gap, to within 0.02 eV.", "The transition across r²SCAN+rVV10's least direct gap, at Γ, is forbidden or nearly so: its Kane energy 2|p|²/m is under 0.01 eV. The first transition at that point whose mean Kane energy is 1 eV or more lies 0.07 eV higher.", "Some polarisation reaches 1 per μm at 4.18 eV, and at 4.42 eV all of them do, a spread of 0.24 eV. By axis, it is first reached at 4.42 eV across c and 4.18 eV along c.", "Up to 11 eV, the mean ε₂, smoothed by 0.1 eV, has peaks of 4.1 at 6.3 eV and 6.4 at 7.7 eV.", "Spin–orbit coupling, which is left out, narrows the least direct gap by 0.16 eV, and may move the onsets by as much."]}, "run_times": {"this_property": ["HSE06 single point with band energies (12 atoms, 16 k-points, bands at 3 k-points): 26 s on 16 vCPUs (Intel Xeon).", "r²SCAN+rVV10 single point with independent-particle optics (12 atoms, 4×4×4 k-mesh, 131 bands, k·p interpolation between the k-points): 88 s on 4 vCPUs (Intel Xeon).", "r²SCAN+rVV10 single point with independent-particle optics (12 atoms, 4×4×4 k-mesh, 1 k-point for the optics, 32 empty bands): 22 s on 4 vCPUs (AMD EPYC).", "Together these used 14 vCPU-minutes."]}}